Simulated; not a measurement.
{"what": "Modifying a surface, as before an etch: O replaced by 2 Cl, on bare rutile SnO₂(110)", "coverage": "1 exchange in the cell, which is 0.8 per nm², or 1/6 for each (1×1) cell of the unreconstructed face", "series": "The coverage changes, through 1, 2, 3, 4, 6 and 9 in the cell.", "method": "Plane-wave PAW DFT in our DFT code, with a smooth cutoff centred on 570 eV, a Γ-centred 2×2 mesh, a dipole correction, and Gaussian smearing of 0.02 eV, extrapolated to zero. Slabs and gases were relaxed in r²SCAN+rVV10. RPBE, rev-vdW-DF2 and HSE06 are single points on the r²SCAN+rVV10 structures and lattice, and of those only rev-vdW-DF2 has dispersion. The cell keeps the untreated lattice, so a modified layer can be strained. Energies have no zero-point, thermal or spin–orbit terms, and none is a barrier. Each slab's energy had a search for lower electronic states, spin-polarised ones included (a lighter one in HSE06). Each gas is the lowest of a few shapes, in each functional's own lowest spin, which needn't be the measured ground state.", "starting_surface": "Sn₄₈O₉₆, over 128.8 Å². The slab was cut from the bulk crystal, with 4 trilayers, of which the lowest 2 are held. Its back is bare and relaxed. Binding on this face changes with the number of layers. On the bare slab, split water is bound about 0.1 eV (6%) more weakly than with five or six.", "search": "Basin hopping with short anneals, on the learned potentials PET-MAD-XS and PET-MAD-S (1.6), which have no spin, tried 5,842 structures, with the added atoms on the surface, in its bonds and beneath it. The lowest structures with other added elements were also tried here, first on a learned potential. The surface's own atoms could move, but none was added or lost beyond the exchange, which fixes only the net composition. A structure didn't count if a molecule had come off, if two like added atoms had bonded, if one lay among the held atoms, or if it stood over 6 Å above the starting top. DFT calculated 2 of them and relaxed 2, with PET-MAD-S choosing the optimiser's steps. The lowest in this cell needn't be the real surface's form, nor one that it can reach.", "known_errors": "This surface's values haven't been checked against measurements. On elemental metals, r²SCAN+rVV10 overbound 14 measured adatoms by a mean 12% of their bonds (0.41 eV), and RPBE erred by 5%. Against nine measured enthalpies of reactions among main-group gases, the bare electronic energies were off by a mean 2% (0.16 eV) in r²SCAN+rVV10, 8% in RPBE, 5% in rev-vdW-DF2 and 2% in HSE06. Against four of tungsten's fluorides, which also lack spin–orbit coupling, r²SCAN+rVV10 overbound by a mean 7% (0.9 eV). Removal energies haven't been checked against measurements, and aren't etch rates. They can jump by several eV between coverages, with how well the hole heals. Of about 1,600 whose remaining atoms another calculation also reached, a fifth were over 10% lower with the rest in its lowest known form. RPBE's removal energies can be far below the others'. In one test each on Si, TiN and HfO₂, relaxing the slabs in RPBE at its own volume raised them by 1, 5 and 19% (up to 0.65 eV), which closed under a fifth of that difference. A second search, twice as hard and from another seed, ended over 0.05 eV a cell above or below the first in 3 of 78 plain overlayers, and in 33 of 76 rebuilt layers. Those 33 differed by a median 3% of the mean reaction energy (0.04 eV), and four by over 10%. On the same structures and one k-point, VASP differed from our DFT code by a mean 0.7% in both 173 reaction energies (0.01 eV) and 100 removal energies (0.03 eV).", "lowest_structure_in_r²SCAN+rVV10": "The added atoms lie on the surface, and break none of its back bonds.", "reaction_energies_eV (negative is downhill)": [{"reaction": "O(surface) + 2 HCl(g) → 2 Cl(surface) + H₂O(g)", "mean_from_the_starting_surface": {"r²SCAN+rVV10": -2.33, "RPBE": -1.35, "rev-vdW-DF2": -1.99, "HSE06": -2.02}, "methods_on_its_sign": "they agree"}, {"reaction": "O(surface) + Cl₂(g) → 2 Cl(surface) + 1/2 O₂(g)", "mean_from_the_starting_surface": {"r²SCAN+rVV10": -1.76, "RPBE": -0.81, "rev-vdW-DF2": -1.29, "HSE06": -1.36}, "methods_on_its_sign": "they agree"}], "the_modified_layer": {"about": "All in r²SCAN+rVV10, as means over each group. For the surface's own atoms, two numbers are the values before and after the modification. Bonds are judged by distance. A back bond joins two of the starting surface's atoms, other than H and terminal groups, and counts as broken once it's 25% longer or another atom has gone into it. ICOHP (more negative for a stronger covalent bond, and not a bond energy) and the bond order ICOBI come from our DFT code's own, still provisional projection, and compare only between bonds of the same elements. Bader's charges are left out where their basins are in doubt. Löwdin's depend on the projection, and show only trends.", "added_atoms": [{"atoms": "1 Cl, bonded to 1 Sn", "height_over_those_Å": 2.35, "Bader_charge_e": -0.58, "Löwdin_charge_e": -0.33, "Cl–Sn": {"length_Å": 2.349, "ICOHP_eV": -5.59, "ICOBI": 0.75}}, {"atoms": "1 Cl, bonded to 2 Sn", "height_over_those_Å": 1.83, "Bader_charge_e": -0.57, "Löwdin_charge_e": -0.2, "Cl–Sn": {"length_Å": 2.512, "ICOHP_eV": -3.66, "ICOBI": 0.47}}], "lowest_and_highest_added_atom_over_the_starting_top_Å": [0.54, 1.01], "mean_distance_to_the_nearest_like_added_atom_Å": {"Cl": 3.5}, "the_surface's_atoms": [{"atoms": "3 Sn, bonded to 1 Cl of the added atoms", "rise_Å": -0.01, "Bader_charge_e": [2.55, 2.52], "change_of_Löwdin_charge_e": -0.1, "back_bonds_an_atom": {"before": 5.7, "kept": 5.0, "lost_in_the_exchange": 0.7}, "kept_back_bonds": {"to": "O", "length_Å": [2.081, 2.07], "ICOHP_eV": [-4.54, -4.61], "ICOBI": [0.497, 0.495]}}], "broken_back_bonds_in_the_cell": 0}, "levels_eV": {"about": "The edges are the highest filled and lowest empty levels on the mesh, from the vacuum over the top face. The whole slab's are often states of its untreated back, so the upper half's take only levels with a third or more of their weight above about the starting slab's middle, and can jump by 1 eV or more as a level crosses that share. They are a thin slab's, which may be surface states, and aren't the bulk's ionisation energy or electron affinity.", "edges": {"r²SCAN+rVV10": {"before": {"whole_slab": [-7.85, -6.41], "upper_half": [-7.85, -6.41]}, "after": {"whole_slab": [-7.82, -6.54], "upper_half": [-7.82, -6.54]}}, "HSE06": {"before": {"whole_slab": [-8.66, -6.23], "upper_half": [-8.66, -6.23]}, "after": {"whole_slab": [-8.54, -6.36], "upper_half": [-8.54, -6.36]}}}, "rise_of_the_vacuum_level_over_the_held_atoms'_potential": {"r²SCAN+rVV10": 0.18, "RPBE": 0.2, "rev-vdW-DF2": 0.16, "HSE06": 0.17}}, "other_structures": {"others_that_r²SCAN+rVV10_relaxed_to_within_0.01_to_0.2_eV_a_cell": 1}, "structure": {"about": "Relaxed in r²SCAN+rVV10, in Cartesian Å, and without its 102 deepest atoms.", "cell": [[11.709, 0.0, 0.0], [4.018, 10.997, 0.0], [0.0, 0.0, 32.0]], "added": ["Cl 9.75 2.79 15.89", "Cl 4.05 10.95 15.42"], "others": ["O 5.26 3.69 14.90", "O 10.46 7.32 14.90", "O 7.86 5.50 14.86", "O 2.65 1.83 14.86", "O 13.10 9.13 14.86", "Sn 3.97 2.78 13.73", "Sn 11.75 8.22 13.73", "Sn 9.17 6.40 13.71", "Sn 6.56 4.58 13.71", "O 5.33 6.32 13.62", "O 7.96 8.16 13.62", "O 2.73 4.48 13.61", "O 10.58 9.97 13.61", "Sn 1.40 1.00 13.59", "Sn 14.31 10.02 13.59", "O 13.00 6.53 13.59", "O 5.13 1.02 13.59", "O 3.90 8.38 13.56", "O 6.51 10.20 13.56", "Sn 9.77 2.77 13.54", "O 11.87 2.63 13.48", "O 9.18 0.75 13.48", "O 10.42 4.74 13.45", "O 7.70 2.84 13.45", "Sn 5.94 8.24 13.30", "Sn 3.31 6.42 13.30", "Sn 8.56 10.09 13.30", "Sn 7.16 0.91 13.30", "Sn 12.41 4.58 13.30", "O 4.03 10.98 12.37", "O 5.21 3.71 12.26", "O 10.45 7.38 12.26", "O 7.82 5.56 12.26", "O 2.69 1.85 12.23", "O 13.06 9.10 12.23", "O 9.79 2.74 11.43", "O 5.94 8.25 11.32", "O 3.31 6.41 11.32", "O 8.56 10.09 11.32", "O 12.44 4.59 11.32", "O 7.14 0.89 11.32"]}, "beyond_DFT": {"method": "The RPA is exact exchange and the random-phase approximation's correlation on PBEsol's orbitals, in our DFT code, as single points without spin on the r²SCAN+rVV10 structures, and rSE adds renormalised single excitations. The slabs have one shifted k-point, or 2×2 where that needed a large correction, and 10 Å or more of vacuum, and the response a cutoff of 200 eV, with our DFT code's own corrections for the mesh and that cutoff. A 2×2 mesh moved three such energies by at most 2%, and six with large corrections by 1 to 22% (about 0.02 eV at most). 400 eV moved three on Si(100) by about 1%. These values haven't been checked against measurements.", "k_mesh": "1×1", "reaction": "O(surface) + 2 HCl(g) → 2 Cl(surface) + H₂O(g)", "mean_from_the_starting_surface_eV": {"RPA": -2.08, "RPA+rSE": -1.89}}, "run_times": ["r²SCAN+rVV10 relaxation of the starting surface in our DFT code, with other functionals' single points (144 atoms): 1,096 s on 16 vCPUs (AMD EPYC).", "r²SCAN+rVV10 relaxations of a gas in our DFT code, with other functionals' single points, 4 runs (2 to 3 atoms): 93 to 800 s each on 8 vCPUs (AMD EPYC).", "relaxations with the treatment undone, on the learned potential PET-MAD-S (1.6): 109 s on 16 vCPUs (Intel Xeon).", "HSE06 single points in our DFT code, from r²SCAN+rVV10's states, 2 runs (144 to 145 atoms): 2,417 to 2,772 s each on 32 vCPUs (AMD EPYC 9755, Intel Xeon).", "basin hopping on the learned potentials PET-MAD-XS and PET-MAD-S (1.6), 2 runs (145 atoms): 1,517 to 1,867 s each on 16 vCPUs (AMD EPYC).", "r²SCAN+rVV10 relaxations of a coverage's candidates in our DFT code, with other functionals' single points (145 atoms): 2,689 s on 16 vCPUs (AMD EPYC 9755).", "relaxations with a learned potential, and not DFT (145 atoms): 1 s on one shared H100.", "a look for atoms to remove, on the learned potential PET-MAD-S (1.6): 1 s on 16 vCPUs (AMD EPYC).", "the RPA on PBEsol's orbitals, in our DFT code, 4 runs (2 to 145 atoms): 12 to 77 s each on one H100."]}